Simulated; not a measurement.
{"formula": "Ba2Ru2As2N", "space_group": "C2/m", "property": "electron–phonon coupling and superconductivity", "method": {"name": "Harmonic phonons and their coupling to the electrons by linear response in r²SCAN, without spin–orbit coupling, and then the isotropic Eliashberg equations, with an assumed μ* of 0.13, the conventional value (arXiv:cond-mat/9604124), which we take at the phonons' root mean square energy", "program": "dft", "known_error": "In our tests on 39 superconductors it gave 0.3 to 5.5 times the measured transition temperature, and typically 1.3 times, on 20 its λ was typically 1.5 times the value inferred from experiment, and a few metals that hardly superconduct, or don't, got transitions of up to 12 K."}, "notes": ["The mesh of phonons stands for a supercell 12 Å wide. The electrons' smearing of 0.4 eV, with which the phonons were calculated, can hide a weak charge-density wave. For the sums over the Fermi surface, the phonons and their coupling were interpolated onto a much denser mesh.", "Our own script gets the gap at 0 K, which is Δ and not 2Δ, from the isotropic transition by Mitrović's fit, the coherence length from that gap, and the penetration depth from λ and the plasma energy, as means over directions for a crystal without defects."], "values": {"electron_phonon_coupling_lambda": 0.47, "lambda_by_the_element_that_moves": {"Ba": 0.11, "Ru": 0.13, "As": 0.11, "N": 0.12}, "three_lowest_branches_share_of_lambda_percent": 14, "most_strongly_coupled_share_of_the_zone_that_gives_half_of_lambda_percent": 39, "superconducting_temperature_K": 1.0, "superconducting_temperature_at_other_mu_star_K": {"0.10": 1.9, "0.16": 0.48}, "superconducting_temperature_anisotropic_K": 1.1, "superconducting_temperature_by_mcmillans_formula_K": 1.2, "superconducting_temperature_by_allen_and_dynes_formula_K": 1.3, "superconducting_gap_meV": 0.16, "gap_spread_percent": 42, "london_penetration_depth_nm": 98, "coherence_length_nm": 300, "sommerfeld_coefficient_with_phonon_enhancement_mJ_per_K2_per_mol_of_formula_units": 11, "states_of_both_spins_at_fermi_level_per_eV_per_atom": 0.45, "plasma_energy_eV": 2.4, "root_mean_square_fermi_speed_1e6_m_per_s": 0.33, "coupling_weighted_logarithmic_mean_phonon_energy_meV": 20, "coupling_weighted_root_mean_square_phonon_energy_meV": 28, "lambda_times_mean_square_phonon_energy_meV2": 370, "phonon_energy_below_which_half_of_lambda_lies_meV": 22, "highest_phonon_energy_meV": 90}, "structure": {"cell": {"a": 11.68, "b": 4.117, "c": 7.616, "beta": 123.3}, "sites": [["Ba", "4i", 0.4401, 0, 0.6852], ["Ru", "4i", 0.1785, 0, 0.057], ["As", "4i", 0.1962, 0, 0.7532], ["N", "2a", 0, 0, 0]], "relaxed_in": "r²SCAN", "starting_structure": "a calculated one from the Alexandria database"}, "ground_state": {"method": "r²SCAN", "program": "dft", "energy_above_hull_meV_per_atom": 18, "magnetic_order": "none"}, "notes_on_the_results": {"notes": ["The anisotropic transition temperature is from equations that let the gap vary over the Fermi surface, and follow the density of states away from the Fermi level. At a quarter of that temperature, the middle 90% of the states at the Fermi level have gaps of 0.12 to 0.19 meV, a spread of 42% of their mean.", "With an eighth of the points on the mesh for the Fermi surface, λ comes out within 1%, and the transition within 0.1 K. The full mesh's density of states is within 3% of the converged one. The phonons' own mesh wasn't refined. At q = (0, 0, 0.5), q = (0.5, 0.5, 0), q = (0.5, 0.5, 0.5), q = (0.5, 0.5, −0.5) and q = (1, 0, 0) in the reciprocal axes of the cell that is given, where a distortion would double the primitive cell, the phonons are merely interpolated, so an instability there could be missed."]}, "run_times": {"this_property": ["r²SCAN single point (7 atoms, 72 k-points): 11 s on 4 vCPUs (Intel Xeon).", "r²SCAN single point (7 atoms, 672 k-points): 14 s on 16 vCPUs (Intel Xeon).", "r²SCAN relaxation (7 atoms, 240 k-points, 5 steps): 15 s on 16 vCPUs (Intel Xeon).", "r²SCAN DFPT electron–phonon coupling with its ground state, Boltzmann resistivity and Eliashberg equations (7 atoms, 324 k-points, 12-point q-mesh, 6,144-point fine k- and q-mesh): 29 min on 60 vCPUs (Intel Xeon).", "Together these used 29 vCPU-hours."]}}